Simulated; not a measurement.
{"formula": "Cs2Ag2ThS4", "space_group": "C2/m", "property": "refractive index and optical absorption", "method": {"name": "r²SCAN+rVV10 by independent particles, moved to HSE06's gap, without excitons, local fields, phonons or spin–orbit coupling", "program": "dft", "known_error": "In our tests on 54 crystals with direct gaps over 1.2 eV, it missed the refractive index measured below the gap by 3% on average, while Abbe numbers were about a quarter too high, and absorption near the edge was often only half the measured."}, "notes": ["The onsets share the error of HSE06's gap. In our tests on 80 compounds of Cu or Ag, HSE06 missed the measured gap by 0.35 eV on average, and was usually too narrow.", "The remaining notes are on the crystal's structure and ground state.", "r²SCAN+rVV10 puts Cu's and Ag's filled d levels too high, so such a compound's gap is typically 0.6 to 1.1 eV too narrow, and can close."], "values": {"refractive_index_at_long_wavelengths": 2.3, "electronic_permittivity": 5.27, "refractive_index_at_589_nm": 2.43, "refractive_index_at_589_nm_by_polarisation": {"nearly perpendicular to the ab plane": 2.33, "along b": 2.45, "at 4° from a": 2.5}, "birefringence_at_long_wavelengths": 0.129, "birefringence_at_589_nm": 0.176, "abbe_number": null, "onset_of_direct_absorption_at_1_per_μm_eV": 2.87, "onset_above_band_gap_eV": 0.53, "onset_of_direct_absorption_at_10_per_μm_eV": 3.78, "direct_absorption_at_589_nm_per_μm": 0, "efficiency_of_an_ideal_solar_cell_0.5_μm_thick_by_direct_absorption_percent": 4.8}, "structure": {"cell": {"a": 15.277, "b": 4.215, "c": 8.156, "beta": 108.83}, "sites": [["Cs", "4i", 0.1378, 0, 0.5664], ["Ag", "4i", 0.3189, 0, 0.017], ["Th", "2a", 0, 0, 0], ["S", "4i", 0.1904, 0, 0.175], ["S", "4i", 0.4858, 0, 0.2227]], "relaxed_in": "r²SCAN+rVV10", "starting_structure": "a calculated one from the Alexandria database"}, "ground_state": {"method": "r²SCAN+rVV10", "program": "dft", "energy_above_hull_meV_per_atom": 0, "magnetic_order": "none"}, "notes_on_the_results": {"notes": ["Every transition is moved up by 0.52 eV, which makes the least direct gap 2.35 eV, as in HSE06. That is also its band gap, to within 0.02 eV.", "The transition across r²SCAN+rVV10's least direct gap, at Γ, is weak: its Kane energy 2|p|²/m is 0.01 eV, as a mean over polarisations. The first transition at that point whose mean Kane energy is 1 eV or more lies 0.52 eV higher.", "Direct absorption that is under 1 per μm, but can still matter in a thick piece, begins at the least direct gap of 2.35 eV.", "Some polarisation reaches 1 per μm at 2.85 eV, and at 3.16 eV all of them do, a spread of 0.31 eV. The first polarisation lies at 14° from a and the last at 35° from c, 88° apart.", "Up to 9 eV, the mean ε₂, smoothed by 0.1 eV, has peaks of 7.2 at 4.6 eV and 6.1 at 7.8 eV.", "The mean index rises by 0.1211 from 656 to 486 nm, for an Abbe number of 11.8, which doesn't count, since the crystal absorbs at or near those wavelengths.", "Sunlight (AM1.5G) offers 8.3 mA/cm² above the band gap of 2.34 eV, of which a film 500 nm thick on a mirror, with no reflection at its front, absorbs 2.6. With only the radiative loss of a perfect absorber with that gap, a film's efficiency would be 4.8%."]}, "run_times": {"this_property": ["HSE06 single point with band energies (9 atoms, 36 k-points, bands at 2 k-points): 13 s on 16 vCPUs (Intel Xeon).", "r²SCAN+rVV10 single point with independent-particle optics (9 atoms, 80 k-points, 103 bands, k·p interpolation between the k-points): 87 s on 4 vCPUs (Intel Xeon).", "r²SCAN+rVV10 single point with independent-particle optics (9 atoms, 80 k-points, 1 k-point for the optics, 29 empty bands): 42 s on 4 vCPUs (Intel Xeon).", "Together these used 12 vCPU-minutes."]}}